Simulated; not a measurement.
{"formula": "PrMn6Sn6", "space_group": "Immm", "property": "orbital make-up of the electronic states", "method": {"name": "r²SCAN, with Löwdin's projections of the states", "program": "our DFT code", "known_error": "In our tests on 61 crystals, our DFT code and VASP agreed within 0.05 eV on a centre and 1 point on a share nine times in ten, but another choice of orbitals often changes a share by 10 to 60% of itself, and typically moves a centre by 0.1 eV, or by 0.3 for an early metal's d and 0.7 for a metal's p."}, "notes": ["Our DFT code projects the states on free atoms' orbitals, made orthogonal by Löwdin's method, and our own script averages over energy, so counts and shares are approximate.", "A shell's centre is the mean energy of the middle 80% of its filled states, over all its element's atoms, and its marks are the means around their 10% and 90% points. Its count includes its share of the bonds, so a formally empty shell has one too.", "Energies are from the Fermi level, and states are counted down to −12 eV, or −17 for Pr 5d, Sn 5s and Sn 5p. A shell may have gaps between its marks, so its centre is a mean and needn't be a level. Weight in a distant band can pull a mark far out, and the centre too.", "Densities of states are of both spins, and are converged to about 5%, except beside narrow peaks and in dips. Those at the Fermi level are averaged over about 0.1 eV, so beside a steep edge they take in its tail.", "The rest of the states lies in shells that aren't named, such as most elements' outer s, or in no orbital, as between the atoms. Most metals' empty p shells aren't projected on, so their neighbours' counts and shares take in part of that weight.", "The d shell of Pr is wide enough to take in part of the neighbours' states, so its weight in the filled states and at the Fermi level can be too high.", "These states are calculated without spin–orbit coupling, which would split Sn 5p.", "The remaining notes are on the crystal's structure and ground state.", "Pr is calculated as trivalent, with its 4f electrons held in the core, so their moment and levels are left out. Its PAW file is pslibrary's, regenerated with an added f projector that was set by agreement with VASP.", "A non-collinear magnetic order, of which none was calculated, may be lower.", "The ground state's values with spin–orbit coupling are our DFT code's without it, plus the changes that VASP finds in r²SCAN, since our DFT code can't add it with our PAW files that hold 4f electrons in the core.", "r²SCAN can give a metal moments that are too large, or that the real one lacks, and can choose the wrong order.", "r²SCAN's large moments on Mn made several metals' volumes over 5% too large in our tests."], "caution": "The crystal's structure or ground state is in some doubt; see the notes after the results.", "values": {"filled_shells": {"Pr 5d": {"electrons_per_atom": 2.6, "centre_eV": -2.48, "lower_mark_eV": -7.1, "upper_mark_eV": -0.3}, "Mn 3d": {"electrons_per_atom": 5.6, "centre_eV": -3.01, "lower_mark_eV": -4.3, "upper_mark_eV": -1.0}, "Sn 5s": {"electrons_per_atom": 1.5, "centre_eV": -7.67, "lower_mark_eV": -10.0, "upper_mark_eV": -3.0}, "Sn 5p": {"electrons_per_atom": 3.0, "centre_eV": -3.17, "lower_mark_eV": -6.8, "upper_mark_eV": -0.8}}, "states_at_the_fermi_level_per_eV_per_atom": 0.61, "mean_states_per_eV_per_atom_in_ranges_from_the_fermi_level": {"−1.5 to 0 eV": 0.55, "−0.3 to 0 eV": 0.6, "0 to 0.3 eV": 0.66, "0 to 1.5 eV": 0.65}, "shares_at_the_fermi_level_percent": {"Mn 3d": 58, "Sn 5p": 20, "Pr 5d": 9, "Sn 5s": 3, "the rest": 10}, "states_at_the_fermi_level_per_eV_per_atom_of_its_element": {"Pr 5d": 0.7, "Mn 3d": 0.77, "Sn 5s": 0.045, "Sn 5p": 0.27}}, "structure": {"cell": {"a": 5.781, "b": 9.138, "c": 29.627}, "sites": [["Pr", "2a", 0, 0, 0], ["Pr", "4j", 0.5, 0, 0.169], ["Mn", "4h", 0, 0.2539, 0.5], ["Mn", "8k", 0.25, 0.25, 0.25], ["Mn", "8l", 0, 0.2526, 0.166], ["Mn", "16o", 0.2509, 0.2477, 0.0835], ["Sn", "4g", 0, 0.3394, 0], ["Sn", "4i", 0, 0, 0.1121], ["Sn", "4i", 0, 0, 0.2238], ["Sn", "4i", 0, 0, 0.4459], ["Sn", "4j", 0.5, 0, 0.0559], ["Sn", "4j", 0.5, 0, 0.2793], ["Sn", "4j", 0.5, 0, 0.3935], ["Sn", "8l", 0, 0.1575, 0.3311]], "relaxed_in": "r²SCAN", "starting_structure": "a calculated one from the Materials Project"}, "ground_state": {"method": "r²SCAN", "program": "our DFT code", "energy_above_hull_meV_per_atom": 14, "magnetic_order_without_4f_moments": "ferrimagnetic", "kind_of_order_is_decided_in_this_method": false}, "notes_on_the_results": {"notes": ["Within 1.5 eV of the Fermi level the density of states, per eV and atom and averaged over about 0.1 eV, is highest (0.81) at the upper end of that range. Within 1.5 eV of the Fermi level it is lowest (0.44) at −1.20 eV.", "The remaining notes are on the crystal's structure and ground state.", "The magnetic order is undecided, since the lowest states are too close to rank with confidence."]}, "run_times": {"this_property": ["Our DFT code, r²SCAN single point with density of states (39 atoms, 6×6×6 k-mesh, 12×12×12 k-mesh for the density of states, spin-polarised): 47 min on 16 vCPUs (Intel Xeon)."]}}